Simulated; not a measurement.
{"formula": "CaPd4ZnSn2", "space_group": "R-3m", "property": "optical response and colour of a metal", "method": {"name": "r²SCAN", "program": "dft", "known_error": "In our tests on 21 metals, its reflectance near 633 nm missed the measured one by 4 percentage points in the median, but by 19 to 28 in copper, TiN and AuAl₂, and in an earlier test by 38 in VN."}, "notes": ["The spectrum is that of independent particles, without local fields or spin–orbit coupling. The free electrons' damping isn't calculated, but taken as 0.1 eV. The transitions between bands are smeared by 0.1 eV, and their lifetimes, which would smooth peaks and dips, are left out.", "A reflectance is a flat surface's at normal incidence, and the colour is that of its mirror reflection in daylight. They and ε are means over polarisations. The film is free-standing and has that mean ε, and the sunlight is AM1.5G. The sphere is far smaller than the wavelength, and a value for a range is a mean over photon energy.", "The lowest plasmon is taken as the first energy at which ε₁ rises through zero with an ε₂ under 2, or under 5 if that zero is sharp. The strongest peak of energy loss can lie far higher. Over 8 eV ε₁ often grazes zero, so the plasmon can be many eV wide, and another zero could have counted. Its energy hasn't been tested against measurement."], "values": {"unscreened_plasma_energy_of_free_electrons_eV": 6.2, "least_unscreened_plasma_energy_over_polarisations_eV": 5.33, "polarisation_of_plasmon_and_onset": "across c", "lowest_plasmon_eV": 12.29, "interband_onset_eV": null, "reflectance_percent": {"450 nm": 39, "550 nm": 47, "633 nm": 65, "650 nm": 67}, "permittivity_at_633_nm": {"ε1": -6.4, "ε2": 8.1}, "interband_ε2": {"0.5 eV": 33, "0.75 eV": 17, "1 eV": 16, "1.25 eV": 12, "1.5 eV": 9.5, "2 eV": 7.6, "3 eV": 7.8, "5 eV": 5.6}, "plasmonic_quality_−ε1/ε2_at_633_nm": 0.79, "colour_CIELAB": {"L*": 76, "a*": 12, "b*": 11, "C*": 16}, "sunlight_absorbed_by_an_opaque_piece_percent": 34, "daylight_through_a_10_nm_film_percent": 48, "width_of_hyperbolic_range_eV": 0.0, "absorption_of_a_small_sphere_in_water_um2_per_um3": {"400 to 700 nm": 30, "700 to 1350 nm": 5.1}, "mean_interband_ε2_from_800_to_2500_nm": 16}, "structure": {"cell": {"a": 4.532, "c": 24.696}, "sites": [["Ca", "3a", 0, 0, 0], ["Pd", "6c", 0, 0, 0.1327], ["Pd", "6c", 0, 0, 0.3993], ["Zn", "3b", 0, 0, 0.5], ["Sn", "6c", 0, 0, 0.2456]], "relaxed_in": "r²SCAN", "starting_structure": "a calculated one from the Alexandria database"}, "ground_state": {"method": "r²SCAN", "program": "dft", "energy_above_hull_meV_per_atom": 61, "magnetic_order": "none"}, "notes_on_the_results": {"notes": ["The free electrons' plasma energy is 6.20 eV (6.6 across c and 5.3 along c). The plasmon is given for light polarised across c, where the crystal conducts best. That polarisation's ε₁ first rises through zero at 2.43 eV, but with an ε₂ of 6.0 that is too damped to count as a plasmon. The lowest zero that is sharp, or has little loss, is the plasmon at 12.29 eV.", "Up to 8 eV, the mean ε₂ of the transitions between bands has a local peak of 8.4 at 3.6 eV. For light polarised across c, the ε₂ of the transitions between bands is already over 1 at 0.3 eV, the lowest energy that is looked at, so no onset is given. A clear window, in which it stays under 1 just above the plasmon, is looked for only where the plasmon lies under 5 eV.", "At 633 nm, by axis, ε is −7.2 + 5.0i across c and −5.0 + 14i along c. Depending on the polarisation, it reflects 69% across c and 56% along c, a contrast of 13 points.", "Between 0.5 and 5 eV, a small sphere of it in water absorbs with its most prominent peak at 2.20 eV, where its cross-section for each volume is 38 μm² per μm³ and ε is −3.0 + 5.0i for the polarisation that absorbs most. By 5 eV that cross-section has risen further, to 72. The sphere's plasmon needs ε₁ near −3.5 and a small ε₂.", "From 2.44 eV to 3.81 eV, ε₁ is negative for one polarisation and positive for another, and that is the widest of several such stretches. But to count as hyperbolic it has to be larger in size than ε₂ in both, and no such range is 0.05 eV wide. Within that stretch it comes nearest at 3.00 eV, where ε is 1.6 + 8.4i across c and −2.5 + 7.1i along c."]}, "run_times": {"this_property": ["r²SCAN single point with independent-particle optics (8 atoms, 400 k-points, 132 bands, k·p interpolation between the k-points): 84 s on 4 vCPUs (AMD EPYC)."]}}